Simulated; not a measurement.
{"formula": "YAuS2", "space_group": "R-3m", "property": "point defect", "of": {"defect": "P on S's site"}, "method": {"name": "HSE06 supercell at one k-point, with the atoms held where r²SCAN+rVV10 left them after a search in PBEsol, and corrected for its size", "program": "VASP 6.6.1, with our DFT code for the band gap and the permittivities, and pydefect 0.10.1 for the correction", "known_error": "Only two deep acceptors' levels were checked, which were 0.06 and 0.13 eV deeper than measured; it binds localised holes less deeply than our study in r²SCAN, by up to 2 eV in the widest gaps."}, "notes": ["Charges from +1 to −1 were calculated, in a supercell of 48 atoms whose images lie 11.2 Å apart. There, at one mean-value k-point, away from Γ, VASP relaxed eleven defect structures with PBEsol, and then, with r²SCAN+rVV10, the best at each charge that the defect held. A relaxation stops, often at its first step in the second functional, once it is predicted to gain under 4 meV more in the first or 8 meV in the second, and that gain is counted. One that runs out of steps may have up to 50 meV left. The size correction (after Kumagai and Oba) uses a static permittivity of 9.0 to 10.0 by axis.", "Each charge's spin was chosen at a k-point that splits degenerate levels, and in PBEsol unless another came close there, so a higher one may be the true one. Only the nearest neighbours are listed, so longer bonds may be left out.", "The remaining notes are on the crystal's structure and ground state.", "The gap in r²SCAN+rVV10 is typically 20 to 30% too narrow, by our tests.", "With spin–orbit coupling a gap in r²SCAN+rVV10 is usually too narrow, so it needn't be nearer the real one than the gap without."], "caution": "Some of these results are doubtful; see the notes after them.", "structure": {"cell": {"a": 4.06, "c": 22.081}, "sites": [["Y", "3a", 0, 0, 0], ["Au", "3b", 0, 0, 0.5], ["S", "6c", 0, 0, 0.3968]], "relaxed_in": "r²SCAN+rVV10", "starting_structure": "a calculated one from the Alexandria database"}, "values": {"host_band_gap_eV": 2.76, "stable_charges": [1, 0, -1], "transition_levels": [{"charges": "+1/0", "above_valence_band_eV": 0.37, "below_conduction_band_eV": 2.39}, {"charges": "0/-1", "above_valence_band_eV": 0.96, "below_conduction_band_eV": 1.8}]}, "ground_state": {"method": "r²SCAN+rVV10", "program": "our DFT code", "energy_above_hull_meV_per_atom": 78, "magnetic_order": "none"}, "notes_on_the_results": {"notes": ["VASP then ran HSE06 on four of the defect's structures and on the perfect cell, with the atoms held. Those are the states that were stable in r²SCAN or might become so, and the hybrid hasn't tested any other charge. The valence-band top is the perfect cell's highest level, moved by r²SCAN's step from its k-point to the true top, and the gap of 2.8 eV is HSE06's by our DFT code. These values leave out spin–orbit coupling, which narrows the ground state's gap by 0.18 eV.", "As the Fermi level rises through the gap, the defect's charge goes from +1 to 0, then −1. (+1/0) lies 0.37 eV above the valence-band top and 2.39 eV below the conduction-band bottom. (0/−1) lies 0.96 eV above the valence-band top and 1.80 eV below the conduction-band bottom.", "Counting from the valence-band top, the study from r²SCAN+rVV10's energies, in the same gap, has (+1/0) unsettled at 0.42 eV; (0/−1) at 0.96 eV. That study's energy at a charge of 0 isn't plain r²SCAN's, whose self-interaction tends to spread a carrier. The trapped hole's energy is taken from its orbital, as calculated in the same structure without that carrier.", "At a charge of −1, it has 1 Au at 2.26 Å and 3 Y at 2.69 Å, where S had 1 Au at 2.28 Å and 3 Y at 2.73 Å. At a charge of 0, with one unpaired electron and 49% of the atoms' spin on one P, it has 1 Au at 2.23 Å and 3 Y at 2.81 Å, where S had 1 Au at 2.28 Å and 3 Y at 2.73 Å. At a charge of +1, with two unpaired electrons and 54% of the atoms' spin on one P, it has 1 Au at 2.19 Å and 3 Y at 3.00 Å, where S had 1 Au at 2.28 Å and 3 Y at 2.73 Å.", "With self-interaction taken out, the study in r²SCAN traps a hole 0.96 eV from the valence-band top, at a charge of 0. Methods can differ by half an eV or more on such a carrier, even on one structure.", "HSE06 often makes so wide a gap too narrow, by a few tenths of an eV or, in the widest, by over 2 eV, so levels may lie further from one edge or both than is given, and one just inside the true gap may be missed.", "The remaining notes are on the crystal's structure and ground state.", "Another structure of this formula, one built by analogy with a form of YCuS₂, in space group Pnma, lies 37 meV per atom below the crystal."]}, "run_times": {"this_property": ["Our DFT code, r²SCAN single point, 2 runs (4 atoms): 4 s (100 k-points) and 7 s (400 k-points) on 4 vCPUs (AMD EPYC).", "Our DFT code, r²SCAN single point with band energies, 4 runs (4 atoms): from 5 s (100 k-points, bands at 18 k-points) to 7 s (196 k-points, bands at 4 k-points) on 4 vCPUs, summing to 24 s.", "Our DFT code, HSE06 single point with band energies (4 atoms, 100 k-points, bands at 4 k-points): 24 s on 16 vCPUs (Intel Xeon).", "Our DFT code, r²SCAN DFPT Γ-point phonons, permittivity and Born charges with their ground state (4 atoms, 196 k-points, further k-points of its own for the field's response): 47 s on 4 vCPUs (Intel Xeon).", "pydefect, finite-size charge corrections, 18 runs: 2 to 3 s each on 4 vCPUs, summing to 38 s.", "Its runs, timed or not, include those on the perfect crystal, and the semilocal search for the defect's structures."]}}